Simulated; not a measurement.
{"formula": "La6PdAg2", "space_group": "Amm2", "property": "orbital make-up of the electronic states", "method": {"name": "r²SCAN, with Löwdin's projections of the states", "program": "our DFT code", "known_error": "In our tests on 61 crystals, our DFT code and VASP agreed within 0.05 eV on a centre and 1 point on a share nine times in ten, but another choice of orbitals often changes a share by 10 to 60% of itself, and typically moves a centre by 0.1 eV, or by 0.3 for an early metal's d and 0.7 for a metal's p."}, "notes": ["Our DFT code projects the states on free atoms' orbitals, made orthogonal by Löwdin's method, and our own script averages over energy, so counts and shares are approximate.", "A shell's centre is the mean energy of the middle 80% of its filled states, over all its element's atoms, and its marks are the means around their 10% and 90% points. Its count includes its share of the bonds, so a formally empty shell has one too.", "Energies are from the Fermi level, and states are counted down to −12 eV, or −17 for La 5d. A shell may have gaps between its marks, so its centre is a mean and needn't be a level. Weight in a distant band can pull a mark far out, and the centre too.", "Densities of states are of both spins, and are converged to about 5%, except beside narrow peaks and in dips. Those at the Fermi level are averaged over about 0.1 eV, so beside a steep edge they take in its tail.", "The rest of the states lies in shells that aren't named, such as most elements' outer s, or in no orbital, as between the atoms. Most metals' empty p shells aren't projected on, so their neighbours' counts and shares take in part of that weight.", "The d shell of La is wide enough to take in part of the neighbours' states, so its weight in the filled states and at the Fermi level can be too high.", "The f shell of La is empty in the free atom, so its count is mixed in from other states, and its weight in the filled states and at the Fermi level depends much on the projection."], "caution": "The crystal's structure or ground state is in some doubt; see the notes after the results.", "values": {"filled_shells": {"La 5d": {"electrons_per_atom": 2.3, "centre_eV": -1.22, "lower_mark_eV": -3.7, "upper_mark_eV": -0.2}, "La 4f": {"electrons_per_atom": 0.1, "centre_eV": -1.21, "lower_mark_eV": -4.1, "upper_mark_eV": -0.1}, "Pd 4d": {"electrons_per_atom": 9.1, "centre_eV": -3.71, "lower_mark_eV": -4.0, "upper_mark_eV": -3.4}, "Ag 4d": {"electrons_per_atom": 9.7, "centre_eV": -4.93, "lower_mark_eV": -5.0, "upper_mark_eV": -4.8}}, "states_at_the_fermi_level_per_eV_per_atom": 0.92, "mean_states_per_eV_per_atom_in_ranges_from_the_fermi_level": {"−1.5 to 0 eV": 0.96, "−0.3 to 0 eV": 1.01, "0 to 0.3 eV": 1.05, "0 to 1.5 eV": 1.38}, "shares_at_the_fermi_level_percent": {"La 5d": 77, "La 4f": 7, "Ag 4d": 1, "Pd 4d": 1, "the rest": 13}, "states_at_the_fermi_level_per_eV_per_atom_of_its_element": {"La 5d": 1.07, "La 4f": 0.1, "Pd 4d": 0.097, "Ag 4d": 0.05}}, "structure": {"cell": {"a": 3.988, "b": 15.681, "c": 8.788}, "sites": [["La", "2a", 0, 0, 0], ["La", "2b", 0.5, 0, 0.3371], ["La", "4d", 0, 0.2026, 0.3709], ["La", "4e", 0.5, 0.1251, 0.7019], ["Pd", "2a", 0, 0, 0.5927], ["Ag", "4e", 0.5, 0.1657, 0.0768]], "relaxed_in": "r²SCAN", "starting_structure": "a calculated one from the Alexandria database"}, "ground_state": {"method": "r²SCAN", "program": "our DFT code", "energy_above_hull_meV_per_atom": 37, "magnetic_order": "ferromagnetic", "kind_of_order_is_decided_in_this_method": false}, "notes_on_the_results": {"notes": ["Within 1.5 eV of the Fermi level the density of states, per eV and atom and averaged over about 0.1 eV, is highest (2.29) at the upper end of that range. Within 1.5 eV of the Fermi level it is lowest (0.54) at the lower end of that range.", "The remaining notes are on the crystal's structure and ground state.", "The crystal's relaxation began in space group P-62m with 9 atoms in the primitive cell, and didn't keep that symmetry.", "The magnetic order is undecided, since the lowest states are too close to rank with confidence. DFT often gives a metal weak moments that the real one lacks, so this one's may not be real."]}, "run_times": {"this_property": ["Our DFT code, r²SCAN single point with density of states (9 atoms, 225 k-points, 1,377-point k-mesh for the density of states, spin-polarised): 3.0 min on 16 vCPUs (AMD EPYC)."]}}